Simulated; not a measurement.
{"formula": "ScGeSe3", "space_group": "Cmc2_1", "property": "Seebeck coefficient against doping and temperature", "of": {"carriers": "electrons"}, "method": {"name": "Boltzmann equation at a constant relaxation time, on r²SCAN's bands with spin–orbit coupling and without rVV10", "program": "The DFT code and BoltzTraP2 26.3.1", "known_error": "In our tests on six undoped semimetals at 300 K, it had the wrong sign in four, and missed the measured coefficients by 9 to 177 μV/K. In later tests with the DFT code on ScAs and WSi₂, whose bands overlap by over 1 eV, it had the right signs, and missed their small coefficients by up to 7 μV/K. Our only test on a doped crystal whose bands overlap by over 0.1 eV in r²SCAN was Cu₃SbSe₄, which is really a semiconductor, and there it missed measured coefficients by up to 340 μV/K. Our checks add no k-points between the lines that a note describes, so a value can occasionally be off by several times what they show, above all where many bands cross near an edge, as in a supercell."}, "notes": ["Each mass is that of one parabolic band with as many electrons and the same conductivity or Seebeck coefficient. Those are of the electrons alone, and count the undoped crystal's own among them.", "While one sign of carrier conducts, the coefficient depends on how the relaxation time changes with energy, and not on its length. The second set of values has scattering in proportion to the density of states, which in doped crystals missed measurements by more, nearly always falling short, and sometimes had the wrong sign. Among undoped semimetals it had the measured sign in CoSi, NbP, NbAs, TaAs and ScAs, but on r²SCAN's bands not in Fe₂VAl.", "Doping only moves the Fermi level in the static crystal's bands, which is crude at 10²¹ per cm³. Phonon drag and polarons are left out, and whether the crystal can be so doped or so heated isn't calculated."], "caution": "Some of these results are doubtful; see the notes after them.", "structure": {"cell": {"a": 3.769, "b": 18.929, "c": 6.71}, "sites": [["Sc", "4a", 0, 0.1675, 0], ["Ge", "4a", 0, 0.3552, -0.0037], ["Se", "4a", 0, 0.0808, 0.328], ["Se", "4a", 0, 0.252, 0.6777], ["Se", "4a", 0, 0.4113, 0.3296]], "relaxed_in": "r²SCAN+rVV10", "starting_structure": "a calculated one from the Alexandria database"}, "values": {"net_doping_per_cm3": [1e+18, 1e+19, 1e+20, 1e+21], "seebeck_coefficient_microvolt_per_K": {"300 K": [0, 0, 0, 1], "600 K": [0, 0, 0, 1], "900 K": [-1, 0, 0, 3]}, "seebeck_coefficient_with_scattering_by_density_of_states_microvolt_per_K": {"300 K": [-2, -2, -1, -2], "600 K": [-8, -8, -7, -2], "900 K": [-13, -13, -12, -1]}, "seebeck_coefficient_by_axis_microvolt_per_K": {"a": {"300 K": [2, 2, 2, 2], "600 K": [3, 3, 3, 3], "900 K": [4, 4, 4, 5]}, "b": {"300 K": [0, 0, 0, 10], "600 K": [14, 14, 13, 12], "900 K": [25, 25, 24, 15]}, "c": {"300 K": [-1, -1, -1, 0], "600 K": [-2, -2, -2, 0], "900 K": [-4, -4, -4, 1]}}, "conductivity_over_relaxation_time_1e18_per_ohm_m_s": {"300 K": [110, 110, 110, 110], "600 K": [110, 110, 110, 110], "900 K": [110, 110, 110, 110]}, "conductivity_over_relaxation_time_by_axis_1e18_per_ohm_m_s": {"a": {"300 K": [120, 120, 120, 120], "600 K": [120, 120, 120, 120], "900 K": [120, 120, 120, 120]}, "b": {"300 K": [7.8, 7.8, 7.8, 7.5], "600 K": [8.0, 8.0, 7.9, 7.4], "900 K": [8.2, 8.2, 8.2, 7.5]}, "c": {"300 K": [210, 210, 210, 210], "600 K": [200, 200, 210, 210], "900 K": [200, 200, 200, 200]}}, "undoped_seebeck_coefficient_microvolt_per_K": {"300 K": 0, "600 K": 0, "900 K": -1}, "undoped_seebeck_coefficient_with_scattering_by_density_of_states_microvolt_per_K": {"300 K": -2, "600 K": -8, "900 K": -13}, "undoped_seebeck_coefficient_by_axis_microvolt_per_K": {"a": {"300 K": 2, "600 K": 3, "900 K": 4}, "b": {"300 K": 0, "600 K": 14, "900 K": 25}, "c": {"300 K": -1, "600 K": -2, "900 K": -4}}, "undoped_conductivity_over_relaxation_time_1e18_per_ohm_m_s": {"300 K": 110, "600 K": 110, "900 K": 110}, "undoped_conductivity_over_relaxation_time_by_axis_1e18_per_ohm_m_s": {"a": {"300 K": 120, "600 K": 120, "900 K": 120}, "b": {"300 K": 7.8, "600 K": 8.0, "900 K": 8.2}, "c": {"300 K": 210, "600 K": 200, "900 K": 200}}, "undoped_carriers_of_each_sign_per_cm3": {"300 K": 1.9e+21, "600 K": 1.9e+21, "900 K": 2e+21}, "fermi_level_above_the_conduction_band_bottom_eV": {"300 K": [0.91, 0.91, 0.92, 1.01], "600 K": [0.91, 0.91, 0.92, 1.01], "900 K": [0.91, 0.91, 0.92, 1.02]}, "conductivity_mass_in_electron_masses": {"300 K": [0.89, 0.9, 0.9, 0.96], "600 K": [0.9, 0.9, 0.91, 0.97], "900 K": [0.92, 0.92, 0.93, 1.0]}, "seebeck_mass_in_electron_masses": {"300 K": [0.47, 0.47, 0.49, 0.52], "600 K": [0.44, 0.44, 0.45, 0.47], "900 K": [0.41, 0.41, 0.41, 0.39]}, "highest_power_factor_over_relaxation_time_1e10_W_per_m_K2_s": {"900 K": 0.0029}, "doping_at_that_power_factor_per_cm3": {"900 K": 1e+17}, "seebeck_coefficient_at_that_power_factor_microvolt_per_K": {"900 K": -1}, "overlap_of_these_bands_eV": 1.48}, "ground_state": {"method": "r²SCAN+rVV10", "program": "dft", "energy_above_hull_meV_per_atom": 99, "magnetic_order": "none"}, "notes_on_the_results": {"notes": ["The undoped crystal's own electrons and holes change the coefficient by 10 μV/K or more up to 10²¹ per cm³ at 300 K, up to 10²¹ at 600 K and up to 10²¹ at 900 K, and the second set's often at heavier doping and lower temperature too. Those values, of which some even have their sign reversed, hang on the overlap, and on giving electrons and holes the same relaxation time. r²SCAN can close a real gap. HSE06 gives these bands no gap.", "The bands have an overlap of 1.48 eV, against an overlap of 1.52 eV without spin–orbit coupling. A narrow gap or an overlap can change much with the method, and these results with it.", "Within 0.3 eV of their bottom, the conduction bands have minima at the zone-boundary point k = (0.5, 0.5, 0.5) (2 valleys, in one spin–orbit branch) and at the zone-boundary point k = (0.5, 0.5, 0.5) (one valley, in one spin–orbit branch). Here k is in the reciprocal axes of the conventional cell. Valleys with a barrier of under 15 meV between them count as one. Where the coupling parts the spins, a valley that is named for a point may lie beside it. Where two bands cross, the interpolation can make the crossing look like a valley.", "The sums count the calculated bands' states within 1.2 eV of the band edges, with BoltzTraP2's limit on the Fermi function's argument (fd._FD_XMAX) set to 60. For the second set, our script finds the mean squared velocity at each energy in bins of 0.005 meV, on up to eight randomly shifted k-meshes.", "BoltzTraP2 interpolated the bands from 1,398 k-points that symmetry leaves distinct, and misses further points in and around the overlap by about 1 meV. The crystal's lattice planes lie up to 9.5 Å apart, so each k-point near a band edge was put on a line of 16 across the zone, at right angles to those planes. As a check, the sums were repeated with lines of half as many, and with a Fourier series that is smoother from one line to the next, and on a coarser mesh of the interpolated bands, each time with other random shifts. That changes the given tables of Seebeck coefficients and conductivities by 2% or less, with a coefficient's size taken as at least 86 μV/K and at most 500.", "If the real crystal has a gap, even HSE06 may leave it too narrow or closed, since the structure was relaxed without one, which can move the bonds that set it.", "The undoped values hang on the overlap, and the coefficient above all on the assumption that electrons and holes have the same relaxation time.", "The values without an axis are for grains of all orientations side by side. It can conduct under 5% as well along b as it does at best, so the coefficient there is of little use, and a few carriers of the other sign can set it.", "The highest power factor is sought among the dopings of 10¹⁷ to 10²¹ per cm³ that give the coefficient the carriers' own sign, and leave the Fermi level within 0.5 eV of the overlap. At 900 K it is still rising at one of those limits. At 300 and 600 K there is no such doping. At 900 K its coefficient is under 100 μV/K in size, so the carriers' own conduction of heat would leave a poor thermoelectric."]}, "run_times": {"this_property": ["r²SCAN single point, 2 runs (10 atoms): 9 s (36 k-points) and 36 s (360 k-points) on 4 vCPUs (AMD EPYC).", "r²SCAN single point with band energies (10 atoms, 240 k-points, bands at 182 k-points): 22 s on 16 vCPUs (AMD EPYC).", "r²SCAN+SOC single point with band energies, 4 runs (10 atoms, 240 k-points): from 39 s (bands at 42 k-points) to 2.1 min (bands at 226 k-points) on 16 vCPUs (AMD EPYC), summing to 6.7 min.", "r²SCAN+SOC single point with band energies, 3 runs (10 atoms, 240 k-points, bands at 221 k-points): 3.1 to 3.9 min each on 16 vCPUs (Intel Xeon), summing to 11 min.", "BoltzTraP2, band interpolation and Boltzmann transport, 4 runs (10 atoms, 26 bands): from 60 s to 2.8 min (both of those: 1,398 irreducible k-points) on 4 vCPUs, summing to 7.5 min.", "BoltzTraP2, band interpolation and search for valleys (10 atoms, 26 bands, 741 irreducible k-points): 26 s on 4 vCPUs (AMD EPYC).", "Together these used 5.3 vCPU-hours."]}}